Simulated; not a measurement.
{"formula": "BiGaTeO6", "space_group": "P312", "property": "point defect", "of": {"defect": "Te vacancy"}, "method": {"name": "HSE06 supercell at one k-point, with the atoms held where r²SCAN left them after a search in PBEsol, and corrected for its size", "program": "VASP 6.6.1, with our DFT code for the band gap and the permittivities, and pydefect 0.10.1 for the correction", "known_error": "This sort of defect wasn't checked systematically, but donors' levels deeper than 0.1 eV were 0.3 eV from measured ones on average, and anion vacancies' 0.5 eV; it binds localised holes less deeply than our study in r²SCAN, by up to 2 eV in the widest gaps."}, "notes": ["Charges from +4 to −6 were calculated, in a supercell of 72 atoms whose images lie 10.0 Å apart. There, at one mean-value k-point, away from Γ, VASP relaxed 89 defect structures with PBEsol, and then, with r²SCAN, the best at each charge that the defect held. A relaxation stops, often at its first step in the second functional, once it is predicted to gain under 4 meV more in the first or 8 meV in the second, and that gain is counted. One that runs out of steps may have up to 50 meV left. The size correction (after Kumagai and Oba) uses a static permittivity of 22 to 29 by axis.", "Only the nearest neighbours are listed, so longer bonds may be left out.", "In such a compound of Bi, HSE06's gap may be too wide as well as too narrow, and the levels' depths err with it.", "The remaining notes are on the crystal's structure and ground state.", "With spin–orbit coupling a gap in r²SCAN is usually too narrow, so it needn't be nearer the real one than the gap without."], "caution": "Some of these results are doubtful; see the notes after them.", "values": {"host_band_gap_eV": 3.58, "stable_charges": null, "transition_levels": [{"charges": "+3/+1", "above_valence_band_eV": null, "below_conduction_band_eV": null}, {"charges": "+1/-2", "above_valence_band_eV": null, "below_conduction_band_eV": null}, {"charges": "-2/-6", "above_valence_band_eV": 1.41, "below_conduction_band_eV": 2.17}]}, "structure": {"cell": {"a": 5.163, "c": 5.01}, "sites": [["Bi", "1a", 0, 0, 0], ["Ga", "1d", "1/3", "2/3", 0.5], ["Te", "1f", "2/3", "1/3", 0.5], ["O", "6l", 0.3741, 0.0073, 0.2854]], "relaxed_in": "r²SCAN", "starting_structure": "a calculated one from the Open Quantum Materials Database"}, "ground_state": {"method": "r²SCAN", "program": "our DFT code", "energy_above_hull_meV_per_atom": 0, "magnetic_order": "none"}, "notes_on_the_results": {"notes": ["VASP then ran HSE06 on ten of the defect's structures and on the perfect cell, with the atoms held. Those are the states that were stable in r²SCAN or might become so, and the hybrid hasn't tested any other charge. The valence-band top is the perfect cell's highest level, moved by r²SCAN's step from its k-point to the true top, and the gap of 3.6 eV is HSE06's by our DFT code. These values leave out spin–orbit coupling, which narrows the ground state's gap by 0.53 eV.", "The study in r²SCAN has these doubts. The closed shell at a charge of +2 came out unstable beside a stable open one, from whose structure it wasn't started. So a lower form or spin of it may have been missed, and its energy and levels aren't settled. With the Fermi level at the conduction-band bottom, Ga on Te's site and a distant vacancy of Ga together cost 2.5 eV less, so there this vacancy may turn into such a pair. Whether a charge more positive than 0 is stable isn't known, since that turns on an energy that this method can't give. The hybrid ran only on its structures, so a level beside a charge of +2 isn't settled here either.", "As the Fermi level rises through the gap, the defect's charge seems to go from +3 to +1, then −2, then −6. (+3/+1) isn't settled, and came out 0.63 eV above the valence-band top and 2.95 eV below the conduction-band bottom. It takes more than one electron at once (negative U), and there the charge +2 lies 0.85 eV higher. (+1/−2) isn't settled: at a charge of 0, a further hole may well be held like the one before it, but this method can't show by how much. The charge of +1 may not be stable at all, since the state at a charge of 0 may lie lower. (−2/−6) lies 1.41 eV above the valence-band top and 2.17 eV below the conduction-band bottom. It takes more than one electron at once (negative U), and there the charge −3 lies 0.10 eV higher, −4 lies 0.35 eV higher and −5 lies 0.52 eV higher.", "Counting from the valence-band top, the study from r²SCAN's energies, in the same gap, has (+4/+3) at 0.15 eV; (+3/+1) at 0.65 eV; (+1/−1) unsettled at 1.01 eV; (−1/−2) at 1.10 eV; (−2/−5) at 1.29 eV; (−5/−6) at 1.34 eV. That study's energy at a charge of −5 isn't plain r²SCAN's, whose self-interaction tends to spread a carrier. The trapped hole's energy is taken from its orbital, as calculated in the same structure without that carrier. Not all of that study's levels are settled.", "At a charge of −6, its 6 nearest O (at first 1.93 Å away) move about 0.3 Å outwards. At a charge of −2, one O atom nearby moves 1.4 Å towards the site, and then has 2 O at 1.45 to 1.47 Å, while 2 other O atoms move 0.8 to 0.9 Å. At a charge of +1, with one unpaired electron and 88% of the atoms' spin on two O, one O atom nearby moves 1.8 Å, into the empty site, and then has 2 O at 1.42 to 1.47 Å, while one other O atom moves 1.0 Å, and 5 atoms have between them formed 3 O–O bonds of 1.37 to 1.47 Å. At a charge of +3, with one unpaired electron and 86% of the atoms' spin on two O, one O atom nearby moves 2.5 Å, into the empty site, and then has 1 O at 1.38 Å, while 2 other O atoms move 1.4 to 2.3 Å, and 6 atoms have between them formed 3 O–O bonds of 1.34 to 1.38 Å.", "At a charge of +1, HSE06 leaves a force of 2.0 eV/Å, net of any in the perfect cell, on an atom, so that state might gain up to some tenths of an eV by relaxing. With self-interaction taken out, the study in r²SCAN traps a hole 1.34 eV from the valence-band top, at a charge of −5. Methods can differ by half an eV or more on such a carrier, even on one structure.", "At a charge of −4 at least one starting structure didn't settle, or rearranged the whole cell, and is left out. At a charge of −4 or above, the vacancy's holes can bond the anions around it in many ways. So further starting structures brought those anions together, or moved one towards the empty site. The most promising new structures, if any, were also relaxed in r²SCAN, and count where it finds them clearly lower. A still lower one isn't ruled out. At a charge of −6 the correction for the cell's size is 4.1 eV. It takes the charge as a point, and hasn't been tested here at so high a charge, so what rests on that state is less sure than usual.", "These further numbers aren't settled. By HSE06's own states, at +4, +3, +2, +1, −1, −2, −3, −4, −5 and −6, (+1/−2) lies 1.10 eV above the valence-band top.", "The remaining notes are on the crystal's structure and ground state.", "Without spin–orbit coupling, a wide gap in r²SCAN of an oxide of Bi is typically within about 10% of the measured edge of absorption."]}, "run_times": {"this_property": ["Our DFT code, r²SCAN single point (9 atoms, 96 k-points): 7 s on 4 vCPUs (AMD EPYC).", "Our DFT code, HSE06 single point with band energies (9 atoms, 96 k-points, bands at 3 k-points): 39 s on 16 vCPUs (AMD EPYC).", "Our DFT code, r²SCAN single point with band energies (9 atoms, 6×6×6 k-mesh, bands at 4 k-points): 10 s on 4 vCPUs (AMD EPYC).", "Our DFT code, r²SCAN DFPT Γ-point phonons, permittivity and Born charges with their ground state (9 atoms, 96 k-points, further k-points of its own for the field's response): 17 s on 16 vCPUs (AMD EPYC).", "pydefect, finite-size charge corrections, 118 runs: 2 to 5 s each on 4 vCPUs, summing to 4.8 min.", "Its runs, timed or not, include those on the perfect crystal, and the semilocal search for the defect's structures."]}}